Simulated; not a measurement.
{"formula": "Ba2CoRuO6", "space_group": "I4/mmm", "property": "plasma frequency and Fermi velocity", "method": {"name": "r²SCAN+U (U = 2.3 eV on Co)", "program": "The DFT code and BoltzTraP2 26.3.1", "known_error": "In our tests on 28 metals, its plasma frequencies missed the measured ones by 13% in the median and were mostly too high, most of all in the magnets Fe and FeSn, at 1.7 and 2.6 times the measured."}, "notes": ["BoltzTraP2 interpolated the bands from 365 irreducible k-points. The sums over the Fermi surface are at 300 K, without spin–orbit coupling, averaged over magnetic domains. The plasma frequency is Drude's, unscreened. All electrons are taken to have one mean free path λ, which isn't calculated. Correlations that make electrons heavier are left out.", "These figures depend on the U, and this method can leave a real Mott insulator metallic.", "These are the figures of the magnetic order that is given, and can change much with that order.", "The remaining notes are on the crystal's structure and ground state.", "r²SCAN+U can choose the wrong magnetic order, or give one to a crystal that really has none.", "With a U, an order of the d orbitals can distort a crystal far more than it really does."], "caution": "The crystal's structure or ground state is in some doubt; see the notes after the results.", "structure": {"cell": {"a": 5.756, "c": 7.836}, "sites": [["Ba", "4d", 0, 0.5, 0.25], ["Co", "2a", 0, 0, 0], ["Ru", "2b", 0, 0, 0.5], ["O", "4e", 0, 0, 0.2523], ["O", "8h", 0.2619, 0.2619, 0]], "relaxed_in": "r²SCAN+U (U = 2.3 eV on Co)", "starting_structure": "a calculated one from the Alexandria database"}, "values": {"plasma_frequency_eV": 1.42, "rms_fermi_velocity_1e5_m_per_s": 1.73, "resistivity_times_mean_free_path_1e-16_ohm_m2": 45.3, "lowest_plasma_frequency_eV": 0.99, "highest_plasma_frequency_eV": 2.03, "resistivity_times_mean_free_path_along_best_axis_1e-16_ohm_m2": 27.6, "resistivity_times_mean_free_path_along_worst_axis_1e-16_ohm_m2": 66.7}, "ground_state": {"method": "r²SCAN+U", "program": "dft", "energy_above_hull_meV_per_atom": 38, "magnetic_order": "antiferromagnetic"}, "notes_on_the_results": {"notes": ["The plasma frequency is 0.99 eV in the ab plane and 2.03 along c, with a root mean square of 1.42. On their own k-mesh, these sums have 0.34 states per eV and atom at the Fermi level.", "The resistivity times λ is 66.7 × 10⁻¹⁶ Ω m² in the ab plane and 27.6 along c, with a harmonic mean of 45.3.", "The remaining notes are on the crystal's structure and ground state.", "The crystal's relaxation began in space group Fm-3m with 10 atoms in the primitive cell, and didn't keep that symmetry.", "The crystal lies 38 meV per atom above another structure of this formula, one from our own calculations in space group C2/m.", "Against the structure on which the magnetic orders were first compared, the lowest one's relaxation strains the crystal by up to 2.7% and shifts atoms by up to 0.06 Å.", "The crystal comes out as a metal with its U, which suits insulators: a U favours moments, and an order of charges or orbitals that would open a gap can be missed.", "The ground state leaves out spin–orbit coupling, which is strong on Ru, and can change or remove the moments, and with them the order and any gap."]}, "run_times": {"this_property": ["r²SCAN+U single point with band energies, 5 runs (20 atoms, 392 k-points, spin-polarised): from 63 s (bands at 320 k-points) to 2.0 min (bands at 365 k-points) on 16 vCPUs, summing to 7.0 min.", "BoltzTraP2, band interpolation and Boltzmann transport, 3 runs (20 atoms, 10 bands): from 3 s (60 irreducible k-points) to 4 s (365 irreducible k-points) on 4 vCPUs (AMD EPYC), summing to 10 s.", "Together these used 1.9 vCPU-hours."]}}